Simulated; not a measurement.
{"title": "Selective deposition: binding and first reactions of AcOH [acetic acid] on bare Ru(0001)", "notation": "A star marks what is bound to the surface. OAc is acetato.", "series": [{"series": "Selective deposition: AcOH [acetic acid] on each surface", "what_changes": "the surface"}, {"series": "Selective deposition: each inhibitor on bare Ru(0001)", "what_changes": "the inhibitor"}], "method": {"slab": "The slab was cut from the bulk crystal, with 4 atomic layers. The lowest 2 are held at the bulk's places. For this record DFT relaxed all but the 32 held atoms of the slab's 64 (Ru₆₄), in a periodic cell of 10.79 by 10.79 Å at 120° (1.01 nm²) that is 25 Å high.", "dft": "Plane-wave PAW DFT, with a cutoff of 540 eV (around which the plane waves fade out), a 3×3 mesh of k-points shifted from Γ by 0.5 and 0.5 of a step, Gaussian smearing of 0.2 eV and a dipole correction. Each gas is one molecule in a box, at the same cutoff. Structures were converged on r²SCAN+rVV10's own forces, to 0.03 eV/Å unless a doubt says otherwise, by our optimiser, in which a learned potential only chooses the next point. Each energy is then a single point with a search for lower electronic states, magnetic ones included. The values in optB88-vdW, rev-vdW-DF2 and RPBE are such single points on r²SCAN+rVV10's structures, and not those methods' own minima or saddles. RPBE has no dispersion term, so can put a state that dispersion binds, as it does a large adsorbed molecule, far too high. The values on a finer k-mesh are single points on the same structures.", "search_for_poses": "Poses of the whole molecule were proposed by the learned potential PET-MAD-S 1.6.0 and another learned potential, from 240 starts and by brief heating. DFT relaxed 6 of the lowest. The bound state is the lowest that stayed whole, of those and of the reactions' own starts, and a lower one may exist.", "search_for_reactions": "The sorts of reaction were chosen by rule, from the molecule's groups and the face's sites. Each was searched with the potential PET-MAD (PET-MAD-S 1.6, learned from r²SCAN without spin), with D3(BJ) added, from many docked starts at a few sites of each kind and from the lowest poses, by climbing from half-made bonds and by driving them. DFT followed the likeliest paths of the likeliest sorts, going by their tops and by how firmly their products are held. A product is its own path's, and a lower one may lie at another site. A saddle has a negative curvature in DFT, and was followed down on both sides. No barrier was searched for between the gas, the bound state and a path's own start. A lower path, or another reaction altogether, may exist.", "warnings": "The optimiser's points go through the program's interface for dynamics, which can warn of a trajectory's energy whenever the search jumps to an unrelated structure. A real change of electronic state at a given structure shows against its single point, and is then listed as a doubt.", "states": "All of these are r²SCAN+rVV10's, unless a key names another method. An atom's number is its place in the cell, and a bonded neighbour is any atom within about 1.3 times the sum of the covalent radii, which at a saddle can be a mere contact. Energies count from the surface before the step, with any arriving gas far away. An imaginary wavenumber is from DFT's curvature along a direction that the optimiser's model gave, so its size is a lower limit. Where a molecule has no bound empty level, its LUMO is a state of its box. A d band's centre is taken from 10 eV below the Fermi level to 5 eV above. The dipole is the whole cell's, and is positive where its positive end is on top. Lists of vibrations hold the other atoms still, and so can give a smaller imaginary one. Positions are those of the molecule and the atoms that hold it, with the vacuum along +z."}, "known_errors": ["This method's transition states missed our check against measurements: r²SCAN+rVV10 put 18 of 19, mostly of small molecules on silicon and metals, lower against the gas than experiments do, and was off by 0.38 eV on average (76% of their mean size, or 3.7 decades in a rate at 250 °C), and rev-vdW-DF2 by 0.30 eV (59%). A second check judged r²SCAN+rVV10's mean errors by pass marks that we fixed beforehand. Its measurements are mostly of small molecules, and its desorptions mostly of weakly bound ones, near 200 K. The 55 free-energy barriers to desorption from metals were 22% off, mostly too high, which passes, but is no better than guessing one value for all (rev-vdW-DF2 was 30% off, mostly too low, and misses). Without Au and Ag r²SCAN+rVV10's error is 32%, which would miss. The 31 on bare oxides and graphite were 18% off, which passes (rev-vdW-DF2 was 29% off, and misses). The 20 prefactors of desorption were 1.5 decades off, mostly too high, which only just passes, but is no better than guessing one value for all. The 16 free-energy barriers to a first reaction on metals were 26% off, mostly too low, which misses (rev-vdW-DF2 was 26% off, mostly too low, and misses). The 14 free-energy barriers to a layer's decomposition on metals were 51% off, mostly too high, which misses, and is no better than guessing one value for all (rev-vdW-DF2 was 50% off, and misses). The worst was four times too high, in a perfect layer that left its fragments no free site, and 3 more layers gave no value. The 10 chances that a precursor reacts at a collision were 4.2 decades off, too high in 8, which misses, and is no better than guessing one value for all (rev-vdW-DF2 was 4.0 decades off, too high in 8, and misses). About half of those references are our estimates from the dose that saturates a face, whereas the calculation is for its best site. The 12 chances that H₂ or CH₄ reacts at a collision with a metal were 1.6 decades off, too high in 12, which passes (rev-vdW-DF2 was 1.0 decades off, too high in 10, and passes). The 43 full layers' densities were 27% off, which misses. On metals the outcome was right for 42 of 43 molecules that react on heating, and 18 of 27 that leave whole, which misses. Another 5 of its slowest cases hadn't ended. No rate was checked for a precursor of Mo, Ru or Hf, on a native oxide, or for any precursor on a layer.", "In r²SCAN+rVV10, 39 bound states moved by 0.02 eV on average (1% of the binding), and by 0.2 eV at most. The tops of 34 fastest reactions moved by 0.11 eV (11% of the barrier): four were lower by 0.1 to 0.5 eV, and three were higher, the worst by 0.8 and 1.2 eV. Once a slower reaction's top fell by 0.5 eV, which made it the fastest. Both searches share their potentials and their rules for sites, so they can miss the same path.", "Outside the rates, energies are electronic ones, extrapolated to no smearing, with no zero-point, thermal or entropy terms and no spin–orbit coupling. They hold for this slab and coverage, and the slab's size wasn't varied for this case.", "The face is one ideal slab, without steps, defects or impurities other than any that its description names, and it carries one such molecule in each cell.", "These are calculated steps on ideal slabs, and no forecast of whether or where a film grows, even where the methods agree. A rule that we built on such steps called 22 of 50 published cases of selective deposition rightly (44%), where always saying “no selectivity” gets 25."], "binding": {"value": {"quantity": "adsorption energy, which is negative where it binds. With its sign turned it's the barrier to desorption, if none lies in the way of adsorption", "eV": {"r²SCAN+rVV10": -1.11, "optB88-vdW": -0.95, "rev-vdW-DF2": -0.92, "RPBE": -0.2, "r²SCAN+rVV10 on a finer k-mesh": -1.1}, "agreement": "The slab's 3 methods with dispersion agree on the sign, and span 0.19 eV, or 17% of r²SCAN+rVV10's value. RPBE, without dispersion, has the same sign as r²SCAN+rVV10."}, "relaxed_poses_above_the_lowest_in_r²SCAN+rVV10_eV": "0.00, 0.00, 0.01, 0.15, 0.19, 0.20. These are the relaxations' own energies, before any search for a lower magnetic state.", "held_by": "1 bond between its O and the face's Ru", "shortest_distances_Å": {"its O to the face's Ru": 2.15}, "its_most_stretched_bond": "O–H, by 4%", "states": {"the surface alone": {"bonded_neighbours_Å": {"Ru58": "9 Ru at 2.57 to 2.70", "Ru62": "9 Ru at 2.57 to 2.70"}, "bader_charges_e": {"Ru58": -0.06, "Ru62": -0.06}, "work_function_eV": 5.15, "d_band_centres_from_the_fermi_level_eV": {"Ru58": -1.65, "Ru62": -1.65}, "dipole_e_Å": 0.02}, "the free molecule": {"bonded_neighbours_Å": {"O67": "C66 1.20", "H72": "O68 0.97"}, "bader_charges_e": {"O67": -1.23, "H72": 0.59}, "homo_lumo_gap_eV": {"r²SCAN+rVV10": 6.05}}, "the bound molecule": {"bonded_neighbours_Å": {"Ru58": "O67 2.15, 9 Ru at 2.61 to 2.73", "Ru62": "9 Ru at 2.55 to 2.73", "O67": "C66 1.24, Ru58 2.15", "H72": "O68 1.01"}, "bader_charges_e": {"Ru58": 0.15, "Ru62": -0.11, "O67": -1.23, "H72": 0.55, "sum over the atoms from the gas": -0.04}, "work_function_eV": 4.13, "dipole_e_Å": 0.58}}, "vibrations": {"method": "r²SCAN+rVV10, harmonic, with imaginary wavenumbers written as negative", "moving_atoms": "C2H4O2", "zero_point_energy_less_the_reactants_eV": -0.01, "wavenumbers_per_cm": [3171, 3114, 3046, 2924, 1640, 1465, 1455, 1419, 1364, 1214, 1052, 1027, 908, 722, 622, 584, 471, 192, 147, 130, 75, 45, 34, -30]}, "positions_Å": "Ru58 5.39 3.12 12.36; Ru62 8.12 3.11 12.30; C65 5.29 3.07 16.84; C66 5.74 3.33 15.45; O67 5.08 2.95 14.48; O68 6.88 3.97 15.36; H69 6.03 2.46 17.36; H70 4.32 2.57 16.83; H71 5.22 4.02 17.38; H72 7.12 4.10 14.39"}, "reactions": [{"sort": "scission of its O–H bond", "equation": "AcOH → OAc* + H*, by O–H scission", "reacting_bonds": {"where_the_path's_search_began": "over one Ru atom", "bonds_to_break": ["O68–H72"], "pairs_that_the_search_drew_together": ["H72–Ru55", "O68–Ru55"]}, "outcome": "One saddle was found on the path. The product has a lower form, which a learned potential found and DFT relaxed, and the way to it wasn't calculated. The reaction energy is that form's.", "values": [{"quantity": "barrier, from the bound molecule to the highest saddle", "eV": {"r²SCAN+rVV10": 0.39, "optB88-vdW": 0.44, "rev-vdW-DF2": 0.41, "RPBE": 0.58, "r²SCAN+rVV10 on a finer k-mesh": 0.39}, "agreement": "The slab's 3 methods with dispersion span 0.05 eV, or 13% of r²SCAN+rVV10's value."}, {"quantity": "energy of the highest saddle, from the reactants apart", "eV": {"r²SCAN+rVV10": -0.72, "optB88-vdW": -0.51, "rev-vdW-DF2": -0.51, "RPBE": 0.38, "r²SCAN+rVV10 on a finer k-mesh": -0.72}, "agreement": "The slab's 3 methods with dispersion agree on the sign, and span 0.21 eV, or 29% of r²SCAN+rVV10's value. RPBE, without dispersion, has the opposite sign to r²SCAN+rVV10."}, {"quantity": "reaction energy with all the products on the surface, from the reactants apart", "eV": {"r²SCAN+rVV10": -2.26, "optB88-vdW": -1.94, "rev-vdW-DF2": -1.93, "RPBE": -0.97, "r²SCAN+rVV10 on a finer k-mesh": -2.25}, "agreement": "The slab's 3 methods with dispersion agree on the sign, and span 0.33 eV, or 15% of r²SCAN+rVV10's value. RPBE, without dispersion, has the same sign as r²SCAN+rVV10."}], "states": [{"state": "the path's start", "is": "a minimum", "energy_eV": -1.1, "lengths_Å": {"O68–H72": 1.01, "H72–Ru55": 2.51, "O68–Ru55": 3.4}, "bonded_neighbours_Å": {"Ru55": "9 Ru at 2.56 to 2.73", "O68": "H72 1.01, C66 1.31", "H72": "O68 1.01"}, "bader_charges_e": {"Ru55": -0.11, "O68": -1.19, "H72": 0.55, "sum over the atoms from the gas": -0.04}, "work_function_eV": 4.14, "dipole_e_Å": 0.58, "other_bonds_since_the_reactants": "Ru51–O67 formed"}, {"state": "the saddle", "is": "a saddle", "energy_eV": -0.72, "lengths_Å": {"O68–H72": 1.25, "H72–Ru55": 1.97, "O68–Ru55": 2.45}, "imaginary_wavenumber_per_cm": 1081, "bonded_neighbours_Å": {"Ru55": "H72 1.97, 9 Ru at 2.57 to 2.77", "O68": "H72 1.25, C66 1.30", "H72": "O68 1.25, Ru55 1.97, Ru50 2.01"}, "bader_charges_e": {"Ru55": 0.06, "O68": -1.15, "H72": 0.24, "sum over the atoms from the gas": -0.31}, "work_function_eV": 4.29, "dipole_e_Å": 0.5, "other_bonds_since_the_reactants": "Ru50–H72 and Ru51–O67 formed"}, {"state": "the path's end", "is": "a minimum", "energy_eV": -2.0, "lengths_Å": {"O68–H72": 2.54, "H72–Ru55": 1.97, "O68–Ru55": 2.12}, "bonded_neighbours_Å": {"Ru55": "H72 1.97, O68 2.12, 9 Ru at 2.60 to 2.80", "O68": "C66 1.27, Ru55 2.12", "H72": "Ru54 1.82, Ru50 1.85, Ru55 1.97"}, "bader_charges_e": {"Ru55": 0.26, "O68": -1.2, "H72": -0.26, "sum over the atoms from the gas": -0.85}, "work_function_eV": 4.49, "dipole_e_Å": 0.38, "other_bonds_since_the_reactants": "Ru50–H72, Ru51–O67 and Ru54–H72 formed"}, {"state": "the settled product", "bonded_neighbours_Å": {"Ru55": "O68 2.09, 9 Ru at 2.58 to 2.76", "O68": "C66 1.27, Ru55 2.09", "H72": "Ru49 1.89, Ru50 1.90, Ru54 1.91"}, "bader_charges_e": {"Ru55": 0.22, "O68": -1.2, "H72": -0.29}, "work_function_eV": 4.51, "dipole_e_Å": 0.37}], "vibrations_at_its_top": {"method": "r²SCAN+rVV10, harmonic, with imaginary wavenumbers written as negative", "moving_atoms": "C2H4O2", "zero_point_energy_less_the_reactants_eV": -0.19, "wavenumbers_per_cm": [3163, 3112, 3042, 1578, 1464, 1448, 1392, 1348, 1055, 1034, 967, 925, 733, 625, 585, 493, 238, 196, 149, 141, 64, 52, 29, -1090]}, "positions_Å": {"the saddle": "Ru50 -0.02 3.07 12.31; Ru51 -1.35 5.46 12.35; Ru55 1.36 5.48 12.32; C65 -0.24 5.73 16.61; C66 -0.20 5.44 15.15; O67 -1.22 5.59 14.46; O68 0.95 5.03 14.69; H69 0.60 6.37 16.88; H70 -0.11 4.79 17.16; H71 -1.18 6.19 16.89; H72 0.80 4.23 13.74", "the settled product": "Ru49 1.35 0.76 12.32; Ru50 -0.02 3.07 12.30; Ru51 -1.35 5.46 12.33; Ru54 2.72 3.10 12.32; Ru55 1.34 5.47 12.33; C65 0.01 5.37 16.49; C66 0.01 5.45 14.99; O67 -1.12 5.44 14.41; O68 1.13 5.51 14.40; H69 0.88 5.87 16.89; H70 0.07 4.32 16.77; H71 -0.91 5.78 16.89; H72 1.35 2.33 13.39"}}, {"sort": "scission of one of its C–H bonds", "equation": "AcOH → C₂H₃O₂* + H*, by C–H scission", "reacting_bonds": {"where_the_path's_search_began": "at a C bonded to one C and three H, over one Ru atom", "bonds_to_break": ["C65–H69"], "pairs_that_the_search_drew_together": ["H69–Ru55", "C65–Ru55"]}, "outcome": "One saddle was found on the path. The product has a lower form, which a learned potential found and DFT relaxed, and the way to it wasn't calculated. The reaction energy is that form's.", "values": [{"quantity": "barrier, from the bound molecule to the highest saddle", "eV": {"r²SCAN+rVV10": 0.37, "optB88-vdW": 0.64, "rev-vdW-DF2": 0.51, "RPBE": 1.09, "r²SCAN+rVV10 on a finer k-mesh": 0.38}, "agreement": "The slab's 3 methods with dispersion span 0.27 eV, or 73% of r²SCAN+rVV10's value."}, {"quantity": "energy of the highest saddle, from the reactants apart", "eV": {"r²SCAN+rVV10": -0.73, "optB88-vdW": -0.31, "rev-vdW-DF2": -0.41, "RPBE": 0.88, "r²SCAN+rVV10 on a finer k-mesh": -0.73}, "agreement": "The slab's 3 methods with dispersion agree on the sign, and span 0.42 eV, or 58% of r²SCAN+rVV10's value. RPBE, without dispersion, has the opposite sign to r²SCAN+rVV10."}, {"quantity": "reaction energy with all the products on the surface, from the reactants apart", "eV": {"r²SCAN+rVV10": -1.68, "optB88-vdW": -1.2, "rev-vdW-DF2": -1.28, "RPBE": 0.05, "r²SCAN+rVV10 on a finer k-mesh": -1.67}, "agreement": "The slab's 3 methods with dispersion agree on the sign, and span 0.48 eV, or 29% of r²SCAN+rVV10's value. RPBE, without dispersion, has the opposite sign to r²SCAN+rVV10."}], "states": [{"state": "the saddle", "is": "a saddle", "energy_eV": -0.73, "lengths_Å": {"C65–H69": 1.41, "H69–Ru55": 1.7, "C65–Ru55": 2.3}, "imaginary_wavenumber_per_cm": 768, "bonded_neighbours_Å": {"Ru55": "H69 1.70, C65 2.30, C66 2.38, 9 Ru at 2.70 to 2.75", "C65": "H70 1.09, H71 1.09, C66 1.45, Ru55 2.30", "H69": "Ru55 1.70"}, "bader_charges_e": {"Ru55": 0.04, "C65": -0.08, "H69": -0.02, "sum over the atoms from the gas": -0.44}, "work_function_eV": 4.42, "dipole_e_Å": 0.41, "other_bonds_since_the_reactants": "Ru50–O68, Ru51–O67 and Ru55–C66 formed"}, {"state": "the settled product", "bonded_neighbours_Å": {"Ru55": "C65 2.20, 9 Ru at 2.59 to 2.75", "C65": "H70 1.08, H71 1.09, C66 1.42, Ru55 2.20", "H69": "Ru61 1.90, Ru64 1.90, Ru49 1.91"}, "bader_charges_e": {"Ru55": 0.09, "C65": -0.12, "H69": -0.3}, "work_function_eV": 4.64, "dipole_e_Å": 0.29}]}], "rates": {"about": "Rates are by transition-state theory, from each named method's energies on r²SCAN+rVV10's structures, with a value for each temperature. The spread is the range of the methods' logarithms. rev-vdW-DF2 and optB88-vdW are close kin, so their agreement shows little. Gases are ideal, with their translation, rigid rotation, symmetry number and spin. Calculated vibrations are r²SCAN+rVV10's harmonic ones, of the whole molecule and of the surface's light atoms that it engages. A small imaginary one counts as real, and any under 50 cm⁻¹ is raised to that. Estimated vibrations come from a rule of ours, which turns a gas's rigid motions into soft vibrations and is fitted to calculated ones, so their prefactors are only typical ones. On 919 calculated states, most of them outside that fit, it misses the free energy's thermal part by 12% on average (about 13-fold in a rate at 280 °C), and by far more with bulky ligands, so it's shifted to match a like calculated state where there is one. Every site is taken to cover 0.2 nm², to match the calculated one, to ignore its neighbours and to trap each molecule that strikes it while it's empty. Desorption follows from that by detailed balance. “At once” marks a constant over kT/h, about 10¹³ s⁻¹, where this theory fails and no spread is given. A reaction's rate is how fast an unreacted site is converted for good, if that were its only reaction. A product can fall back until its by-product leaves, or until a further step uses it up, which is assumed to take a second. Only the time that a site spends unreacted is counted, so a rate can exceed that step's. An H atom that splits off an arriving molecule on a metal is assumed not to return. The rate includes the wait for a molecule, so it can't exceed the collisions, and methods that all reach that limit may still differ on the barrier. Tunnelling, other conformers and a weakly bound molecule's free gliding are left out, so the spread isn't the whole error. These are single steps on an ideal face, and not rates of growth.", "celsius": [150, 250, 350, 450], "gas_pressure_Pa": 10, "log10_collisions_with_a_site_per_second": [4.5, 4.5, 4.4, 4.4], "the_whole_molecule": {"vibrations": "calculated", "entropy_of_adsorption_J_per_mol_K_at_250_C_and_1_bar": -161, "desorption": {"log10_prefactor_per_second_at_250_C": 16.7, "arrhenius_activation_energy_eV_at_250_C": {"r²SCAN+rVV10": 1.04, "rev-vdW-DF2": 0.86, "optB88-vdW": 0.88}, "log10_rate_constant_per_second": {"r²SCAN+rVV10": [4.2, 6.6, 8.2, 9.3], "rev-vdW-DF2": [6.4, 8.4, 9.7, 10.6], "optB88-vdW": [6.1, 8.1, 9.5, 10.5], "spread": [2.2, 1.8, 1.5, 1.3]}}, "log10_share_of_sites_taken_if_it_did_not_react": {"r²SCAN+rVV10": [-0.2, -2.1, -3.8, -4.9], "rev-vdW-DF2": [-1.9, -3.9, -5.3, -6.2], "optB88-vdW": [-1.6, -3.7, -5.1, -6.0], "spread": [1.7, 1.8, 1.5, 1.3]}}, "reactions": [{"equation": "AcOH → OAc* + H*, by O–H scission", "note": "By r²SCAN+rVV10 at 450 °C its H could return within a second, so its rate holds only if that H is carried off.", "vibrations": "calculated and estimated", "over_its_transition_state_from_the_bound_molecule": {"log10_prefactor_per_second_at_250_C": 12.8, "arrhenius_activation_energy_eV_at_250_C": {"r²SCAN+rVV10": 0.24, "rev-vdW-DF2": 0.26, "optB88-vdW": 0.29}, "log10_rate_constant_per_second": {"r²SCAN+rVV10": [10.0, 10.6, 10.9, 11.2], "rev-vdW-DF2": [9.8, 10.4, 10.8, 11.1], "optB88-vdW": [9.4, 10.1, 10.5, 10.9], "spread": [0.6, 0.5, 0.4, 0.3]}}, "log10_reverse_rate_constant_per_second": {"r²SCAN+rVV10": [-3.1, 0.3, 2.7, 4.4], "rev-vdW-DF2": [-1.7, 1.5, 3.7, 5.3], "optB88-vdW": [-1.9, 1.3, 3.6, 5.1], "spread": [1.4, 1.2, 1.0, 0.9]}, "log10_chance_that_a_colliding_molecule_reacts_before_it_leaves": {"r²SCAN+rVV10": [0.0, 0.0, 0.0, 0.0], "rev-vdW-DF2": [0.0, 0.0, 0.0, -0.1], "optB88-vdW": [0.0, 0.0, 0.0, -0.1], "spread": [0.0, 0.0, 0.0, 0.1]}, "log10_rate_per_site_per_second_if_it_were_the_only_reaction": {"r²SCAN+rVV10": [4.5, 4.5, 4.4, 4.4], "rev-vdW-DF2": [4.5, 4.5, 4.4, 4.3], "optB88-vdW": [4.5, 4.5, 4.4, 4.3], "spread": [0.0, 0.0, 0.0, 0.1]}}, {"equation": "AcOH → C₂H₃O₂* + H*, by C–H scission", "note": "By r²SCAN+rVV10 at 250 °C its H could return within a second, so its rate holds only if that H is carried off.", "vibrations": "calculated", "over_its_transition_state_from_the_bound_molecule": {"log10_prefactor_per_second_at_250_C": 11.2, "log10_rate_constant_per_second": {"r²SCAN+rVV10": [8.3, 8.8, 9.2, 9.5], "rev-vdW-DF2": [6.7, 7.5, 8.1, 8.6], "optB88-vdW": [5.1, 6.2, 7.0, 7.6], "spread": [3.2, 2.6, 2.2, 1.9]}}, "log10_rate_per_site_per_second_if_it_were_the_only_reaction": {"r²SCAN+rVV10": [4.5, 4.5, 4.4, 4.2], "rev-vdW-DF2": [4.3, 3.5, 2.8, 2.3], "optB88-vdW": [3.4, 2.6, 2.0, 1.6], "spread": [1.1, 1.9, 2.4, 2.6]}}]}, "run_times": ["placing of the adsorbate's starts, by geometry alone: 2 s on 4 vCPUs (AMD EPYC).", "relaxations with a learned potential, and not DFT, 2 runs (72 atoms): 2 to 25 s each on one shared H100.", "anneals by molecular dynamics, and relaxations with a learned potential, and not DFT, 3 runs (72 atoms): 41 to 87 s each on one shared H100.", "search for poses with the learned potential PET-MAD-S 1.6.0 and D3 (72 atoms): 885 s on 16 vCPUs (AMD EPYC).", "r²SCAN+rVV10 relaxation, with the learned potential PET-MAD choosing the steps, 9 runs (64 to 72 atoms): 88 to 430 s each on 16 vCPUs (AMD EPYC).", "r²SCAN+rVV10 single point, with a search for lower electronic states, 10 runs (64 to 72 atoms): 544 to 837 s each on 16 vCPUs (AMD EPYC).", "r²SCAN+rVV10 relaxation of a molecule in the DFT code, with the learned potential PET-MAD choosing the steps (8 atoms): 23 s on 8 vCPUs (AMD EPYC).", "r²SCAN+rVV10 single point of a molecule in the DFT code, with a search for lower electronic states, 2 runs (8 atoms): 25 to 41 s each on 8 vCPUs (AMD EPYC).", "search for the step's paths with the learned potential PET-MAD and D3(BJ), 2 runs (72 atoms): 1,614 to 2,092 s each on 16 vCPUs (AMD EPYC).", "r²SCAN+rVV10 search for saddles and their ends in the DFT code, with the learned potential PET-MAD choosing the steps, 2 runs (72 atoms): 2,168 to 2,900 s each on 16 vCPUs (AMD EPYC).", "rev-vdW-DF2 single point, with a search for lower electronic states, 4 runs (64 to 72 atoms): 249 to 382 s each on 16 vCPUs (AMD EPYC, Intel Xeon).", "optB88-vdW single point, with a search for lower electronic states, 4 runs (64 to 72 atoms): 249 to 527 s each on 16 vCPUs (AMD EPYC, Intel Xeon).", "RPBE single point, with a search for lower electronic states, 4 runs (64 to 72 atoms): 207 to 243 s each on 16 vCPUs (AMD EPYC).", "r²SCAN+rVV10 single point, with a search for lower electronic states, 4 runs (64 to 72 atoms): 600 to 668 s each on 32 vCPUs (AMD EPYC).", "rev-vdW-DF2 single point of a molecule in the DFT code, with a search for lower electronic states (8 atoms): 15 s on 8 vCPUs (AMD EPYC).", "optB88-vdW single point of a molecule in the DFT code, with a search for lower electronic states (8 atoms): 12 s on 8 vCPUs (AMD EPYC).", "RPBE single point of a molecule in the DFT code, with a search for lower electronic states (8 atoms): 7 s on 8 vCPUs (AMD EPYC).", "rev-vdW-DF2 single points on 3 structures in the DFT code, with a search for lower electronic states, 2 runs (72 atoms): 749 to 868 s each on 16 vCPUs (AMD EPYC).", "optB88-vdW single points on 3 structures in the DFT code, with a search for lower electronic states, 2 runs (72 atoms): 811 to 929 s each on 16 vCPUs (AMD EPYC).", "RPBE single points on 3 structures in the DFT code, with a search for lower electronic states, 2 runs (72 atoms): 713 to 725 s each on 16 vCPUs (AMD EPYC).", "r²SCAN+rVV10 single points on 3 structures in the DFT code, with a search for lower electronic states, 2 runs (72 atoms): 1,773 to 1,809 s each on 32 vCPUs (AMD EPYC).", "r²SCAN+rVV10 force constants by finite differences in the DFT code, 4 runs (72 atoms): 1,667 to 3,041 s each on 16 vCPUs (AMD EPYC, Intel Xeon).", "r²SCAN+rVV10 force constants by finite differences in the DFT code (8 atoms): 162 s on 8 vCPUs (AMD EPYC)."]}